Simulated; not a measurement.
{"formula": "Sc2Rh5GaB2", "space_group": "P4/mbm", "property": "optical response and colour of a metal", "method": {"name": "r²SCAN", "program": "dft", "known_error": "In our tests on 21 metals, its reflectance near 633 nm missed the measured one by 4 percentage points in the median, but by 19 to 28 in copper, TiN and AuAl₂, and in an earlier test by 38 in VN."}, "notes": ["The spectrum is that of independent particles, without local fields or spin–orbit coupling. The free electrons' damping isn't calculated, but taken as 0.1 eV. The transitions between bands are smeared by 0.1 eV, and their lifetimes, which would smooth peaks and dips, are left out.", "A reflectance is a flat surface's at normal incidence, and the colour is that of its mirror reflection in daylight. They and ε are means over polarisations. The film is free-standing and has that mean ε, and the sunlight is AM1.5G. The sphere is far smaller than the wavelength, and a value for a range is a mean over photon energy.", "The lowest plasmon is taken as the first energy at which ε₁ rises through zero with an ε₂ under 2, or under 5 if that zero is sharp. The strongest peak of energy loss can lie far higher. Over 8 eV ε₁ often grazes zero, so the plasmon can be many eV wide, and another zero could have counted. Its energy hasn't been tested against measurement."], "structure": {"cell": {"a": 9.256, "c": 3.06}, "sites": [["Sc", "4g", 0.1746, 0.6746, 0], ["Rh", "2c", 0, 0.5, 0.5], ["Rh", "8j", 0.0711, 0.2164, 0.5], ["Ga", "2a", 0, 0, 0], ["B", "4g", 0.3753, 0.8753, 0]], "relaxed_in": "r²SCAN", "starting_structure": "a measured one from the Crystallography Open Database"}, "values": {"unscreened_plasma_energy_of_free_electrons_eV": 2.57, "least_unscreened_plasma_energy_over_polarisations_eV": 2.11, "polarisation_of_plasmon_and_onset": "along c", "lowest_plasmon_eV": 13.64, "interband_onset_eV": null, "reflectance_percent": {"450 nm": 44, "550 nm": 49, "633 nm": 49, "650 nm": 50}, "permittivity_at_633_nm": {"ε1": 5.9, "ε2": 20}, "interband_ε2": {"0.5 eV": 41, "0.75 eV": 44, "1 eV": 27, "1.25 eV": 24, "1.5 eV": 23, "2 eV": 19, "3 eV": 14, "5 eV": 12}, "colour_CIELAB": {"L*": 75, "a*": -1, "b*": 5, "C*": 5}, "sunlight_absorbed_by_an_opaque_piece_percent": 48, "daylight_through_a_10_nm_film_percent": 24, "width_of_hyperbolic_range_eV": 0.0, "absorption_of_a_small_sphere_in_water_um2_per_um3": {"400 to 700 nm": 13, "700 to 1350 nm": 5.1}, "mean_interband_ε2_from_800_to_2500_nm": 32}, "ground_state": {"method": "r²SCAN", "program": "dft", "energy_above_hull_meV_per_atom": 0, "magnetic_order": "none"}, "notes_on_the_results": {"notes": ["The free electrons' plasma energy is 2.57 eV (2.1 across c and 3.3 along c). The plasmon is given for light polarised along c, where the crystal conducts best. That polarisation's ε₁ first rises through zero at 0.37 eV, but with an ε₂ of 55 that is too damped to count as a plasmon. The lowest zero that is sharp, or has little loss, is the plasmon at 13.64 eV.", "For light polarised along c, the ε₂ of the transitions between bands is already over 1 at 0.3 eV, the lowest energy that is looked at, so no onset is given. A clear window, in which it stays under 1 just above the plasmon, is looked for only where the plasmon lies under 5 eV.", "At 633 nm, depending on the polarisation, it reflects 53% across c and 43% along c, a contrast of 10 points.", "The absorption of a small sphere of it in water has no strong, clear peak between 0.5 and 5 eV, but rises to 44 μm² per μm³ by 5 eV. The sphere's plasmon needs ε₁ near −3.5 and a small ε₂.", "From 0.67 eV to 1.30 eV, ε₁ is negative for one polarisation and positive for another, and that is the widest of several such stretches. But to count as hyperbolic it has to be larger in size than ε₂ in both, and no such range is 0.05 eV wide. Within that stretch it comes nearest at 1.02 eV, where ε is 14 + 27i across c and −14 + 25i along c."]}, "run_times": {"this_property": ["r²SCAN single point with independent-particle optics (20 atoms, 224 k-points, 153 empty bands): 45 min on 4 vCPUs (AMD EPYC)."]}}